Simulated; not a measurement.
{"formula": "PdTiO4", "space_group": "I4_1md", "property": "effective masses", "method": {"name": "r²SCAN without spin–orbit coupling or phonons, as the bare bands' conductivity masses, averaged over each edge's carriers at 300 K", "program": "The DFT code and BoltzTraP2 26.3.1"}, "notes": ["A carrier's mass is the harmonic mean over directions.", "The distance to the next band is the least at one k-point, among the states within 0.1 eV of the edge.", "Coordinates of k are in the reciprocal axes of the conventional cell."], "caution": "Some of these results are doubtful; see the notes after them.", "values": {"electron_mass_mₑ": 1.0, "electron_masses_by_direction_mₑ": {"in the ab plane": 1.1, "along c": 0.92}, "electron_density_of_states_mass_mₑ": 1.5, "effective_density_of_conduction_states_at_300_K_per_cm3": 4.6e+19, "conduction_bottom_at": "near k = (0, 0, 0.83)", "distance_to_the_next_conduction_band_eV": 0.21, "hole_mass_mₑ": 2.1, "hole_masses_by_direction_mₑ": {"in the ab plane": 2.0, "along c": 2.3}, "hole_density_of_states_mass_mₑ": 3.2, "effective_density_of_valence_states_at_300_K_per_cm3": 1.4e+20, "valence_top_at": "near k = (0, 0, 0.68)", "distance_to_the_next_valence_band_eV": 0.17}, "structure": {"cell": {"a": 6.477, "c": 6.044}, "sites": [["Pd", "4a", 0, 0, 0], ["Ti", "4a", 0, 0, 0.4919], ["O", "8b", 0, 0.305, 0.5038], ["O", "8b", 0, 0.306, 0.99]], "relaxed_in": "r²SCAN", "starting_structure": "a calculated one from the Alexandria database"}, "ground_state": {"method": "r²SCAN", "program": "dft", "energy_above_hull_meV_per_atom": 27, "magnetic_order": "none"}, "notes_on_the_results": {"notes": ["The gap of these bands, 0.84 eV, is well under HSE06's with spin–orbit coupling, 2.16, so their edges may be other states than the real ones, or have other shapes.", "The remaining notes are on the crystal's structure and ground state.", "In our tests on compounds of Rh, Ir, Pd, Pt or Au with oxygen or a halogen, so narrow a gap in r²SCAN was typically 45 to 65% narrower than HSE06's, which may itself be too wide."], "on_the_method": {"known_error": "These bands' gap is far from HSE06's, which our tests don't cover, and a light band's mass can then be off by a factor of two or more."}}, "run_times": {"this_property": ["r²SCAN single point with band energies, 2 runs (12 atoms, 192 k-points): 13 s (bands at 59 k-points) and 32 s (bands at 47 k-points) on 4 vCPUs (Intel Xeon).", "r²SCAN single point with band energies, 4 runs (12 atoms, 192 k-points): from 12 s (bands at 146 k-points) to 19 s (bands at 320 k-points) on 16 vCPUs (AMD EPYC), summing to 58 s.", "BoltzTraP2, band interpolation and Boltzmann transport (12 atoms, 4 bands, 467 irreducible k-points): 27 s on 4 vCPUs (AMD EPYC).", "Together these used 20 vCPU-minutes."]}}